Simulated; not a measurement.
{"formula": "MgAu5Te", "space_group": "P4/mmm", "property": "Mössbauer parameters", "of": {"nucleus": "197Au"}, "method": {"name": "r²SCAN", "program": "dft", "known_error": "Those of linear gold(I) were 11 to 38% too small, and those of square-planar gold(III) up to 1.9 mm/s off, most of all where the measured one is near zero."}, "notes": ["Spin–orbit coupling is left out, which can move the gradients at and beside Au and Te. In our tests it moved some heavy elements' by next to nothing, and Bi's in Bi₂Se₃ by over half."], "values": {"sites": {"Au1": {"isomer_shift_mm_per_s": null, "quadrupole_splitting_mm_per_s": -1.22, "Vzz_1e21_V_per_m2": -11.5, "asymmetry": 0, "Vzz_axis": "along c"}, "Au2": {"isomer_shift_mm_per_s": null, "quadrupole_splitting_mm_per_s": -0.8, "Vzz_1e21_V_per_m2": -7.28, "asymmetry": 0.5, "Vzz_axis": "at right angles to c"}}}, "structure": {"cell": {"a": 4.088, "c": 8.377}, "sites": [["Mg", "1a", 0, 0, 0], ["Au", "1c", 0.5, 0.5, 0], ["Au", "4i", 0, 0.5, 0.243], ["Te", "1d", 0.5, 0.5, 0.5]], "relaxed_in": "r²SCAN", "starting_structure": "a calculated one from the Alexandria database"}, "ground_state": {"method": "r²SCAN", "program": "dft", "energy_above_hull_meV_per_atom": 130, "magnetic_order": "none"}, "notes_on_the_results": {"notes": ["The parameters are for atoms at rest. Velocities are for the γ ray of 77.3 keV. The splitting has the sign of eQVzz, for the ground level's tabulated quadrupole moment Q of +547 mb (Stone, IAEA, INDC(NDS)-0833, 2021). A site's number counts its element's sites in the structure's order.", "At Au1 the isomer shift comes out as +1.15 mm/s.", "At Au2 the isomer shift comes out as +0.87 mm/s.", "By Löwdin's projections in the DFT code, Au1's d orbitals hold 9.78 electrons, and dxy + dx²−y² − (dxz + dyz)/2 − dz² is +0.02, with z along the axis of Vzz; Au2's d orbitals hold 9.76 electrons, and dxy + dx²−y² − (dxz + dyz)/2 − dz² is +0.03, with z along the axis of Vzz. These counts move charge from anions to cations, so they compare only between sites with like neighbours, and to about 0.03 electron. A positive imbalance makes Vzz more positive, but uneven p orbitals, which aren't counted, often outweigh it.", "The isomer shift is against a source in Pt, from the density at the nucleus by a straight line that is fitted to the measured shifts of 12 sites. It misses those by nearly a fifth of their range, so the shift isn't given as a value."]}, "run_times": {"this_property": ["r²SCAN single point with electric field gradients (7 atoms, 2,744 k-points): 96 s on 4 vCPUs (Intel Xeon).", "r²SCAN single point with electric field gradients on a coarser k-mesh as a check (7 atoms, 1,280 k-points): 58 s on 4 vCPUs (Intel Xeon).", "r²SCAN single point (7 atoms, 576 k-points): 17 s on 4 vCPUs (AMD EPYC).", "Together these used 11 vCPU-minutes."]}}